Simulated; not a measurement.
{"formula": "NbCrMnGa", "space_group": "F-43m", "property": "optical response and colour of a metal", "method": {"name": "r²SCAN", "program": "dft", "known_error": "In our tests on 21 metals, its reflectance near 633 nm missed the measured one by 4 percentage points in the median, but by 19 to 28 in copper, TiN and AuAl₂, and in an earlier test by 38 in VN."}, "notes": ["The spectrum is that of independent particles, without local fields or spin–orbit coupling. The free electrons' damping isn't calculated, but taken as 0.1 eV. The transitions between bands are smeared by 0.1 eV, and their lifetimes, which would smooth peaks and dips, are left out.", "A reflectance is a flat surface's at normal incidence, and the colour is that of its mirror reflection in daylight. They and ε are means over polarisations. The film is free-standing and has that mean ε, and the sunlight is AM1.5G. The sphere is far smaller than the wavelength, and a value for a range is a mean over photon energy.", "These are the figures of the magnetic order that is given, and can change much with that order. The plasma energy and colour can be far off if the moments are false.", "The remaining notes are on the crystal's structure and ground state.", "r²SCAN puts the magnetic metals Cr, Fe and Co too low in energy beside many of their compounds, so one that has been made can seem unstable, most of all where that element is among its competing phases.", "r²SCAN can give a metal moments that are too large, or that the real one lacks, and can choose the wrong order."], "caution": "Some of these results are doubtful; see the notes after them.", "structure": {"cell": {"a": 6.044}, "sites": [["Nb", "4a", 0, 0, 0], ["Cr", "4c", 0.25, 0.25, 0.25], ["Mn", "4d", 0.75, 0.75, 0.75], ["Ga", "4b", 0.5, 0.5, 0.5]], "relaxed_in": "r²SCAN", "starting_structure": "a calculated one from the Open Quantum Materials Database"}, "values": {"unscreened_plasma_energy_of_free_electrons_eV": null, "lowest_plasmon_eV": null, "interband_onset_eV": null, "reflectance_percent": {"450 nm": 58, "550 nm": 56, "633 nm": 53, "650 nm": 53}, "permittivity_at_633_nm": {"ε1": 23, "ε2": 25}, "interband_ε2": {"0.5 eV": 39, "0.75 eV": 29, "1 eV": 21, "1.25 eV": 24, "1.5 eV": 24, "2 eV": 26, "3 eV": 28, "5 eV": 11}, "colour_CIELAB": {"L*": 80, "a*": -1, "b*": -2, "C*": 2}, "sunlight_absorbed_by_an_opaque_piece_percent": 45, "daylight_through_a_10_nm_film_percent": 13, "absorption_of_a_small_sphere_in_water_um2_per_um3": {"400 to 700 nm": 6.7, "700 to 1350 nm": 2.5}, "mean_interband_ε2_from_800_to_2500_nm": 26}, "ground_state": {"method": "r²SCAN", "program": "dft", "energy_above_hull_meV_per_atom": 126, "magnetic_order": "ferrimagnetic"}, "notes_on_the_results": {"notes": ["In this method it is a semimetal, whose few free carriers depend on how the Fermi level is smeared. Their plasma energy comes out about 0.4 eV, which is too rough to count as a value, and the plasmon gets none either.", "Up to 8 eV, the mean ε₂ of the transitions between bands has local peaks of 39 at 0.5 eV and 35 at 2.5 eV. It is already over 1 at 0.3 eV, the lowest energy that is looked at, so no onset is given.", "The absorption of a small sphere of it in water has no strong, clear peak between 0.5 and 5 eV, but rises to 46 μm² per μm³ by 5 eV. The sphere's plasmon needs ε₁ near −3.5 and a small ε₂."]}, "run_times": {"this_property": ["r²SCAN single point with independent-particle optics (4 atoms, 9×9×9 k-mesh, 62 bands, k·p interpolation between the k-points, spin-polarised): 31 s on 4 vCPUs (AMD EPYC)."]}}